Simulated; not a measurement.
{"film": "amorphous Na₂Si₂O₅", "guest": "Mn", "charge": "+2", "method": "Plane-wave PAW DFT in our DFT code, at Γ, in fixed periodic cells with one added atom of the guest. Many starts were proposed by a learned potential, and r²SCAN found every structure here, with a cutoff of 330 eV, coarse grids and a held total spin. Energies are single points at those structures, with a free spin and the program's search for lower electronic states, in r²SCAN, r²SCAN+rVV10 and PBEsol at 570 eV, and in HSE06 and DD-PBE0 at 510 eV. (The cutoffs are smooth, and the program's warnings quote their upper ends, 10% higher.) Another method may prefer another site, spin or path than r²SCAN's. DD-PBE0 is PBE0 with 1/ε∞ of exact exchange, here 0.44. A full shell with a wide gap was tested for a magnetic state only in r²SCAN. There is no spin–orbit coupling, and no thermal or zero-point term. A cell's highest filled and lowest empty Kohn–Sham levels are given where they lie at the guest, shifted for its images, which can put them outside the gap.", "cells": "The film is modelled by 6 periodic cells, with no surface, which were chosen from 8 for a low energy, a wide gap and few dangling bonds. First the learned potential PET-MAD-S 1.6 quenched them from the melt at a median rate of about 70 K/ps, with springs to keep hot anions from pairing. r²SCAN, in an earlier build of our DFT code, then aged each by keeping whichever of over 100 local disturbances lowered it, and r²SCAN+rVV10 relaxed it to zero stress. This record uses 2 of them.", "check_against_measurements": "This film and charge haven't been checked. In the method's main check, which it missed, singly charged ions' barriers in SiO₂ and As₂Se₃ were about a quarter too low. Six looser comparisons were from 56% too low to 31% too high, and four disputed or doubtful measurements were missed by factors of 2 to 9.", "known_errors": "Cells' barriers scatter by a median 21% of their mean. A missed chain leaves a barrier too high, and a missed site too low. Searched twice as hard from another seed, 11 barriers under 2.8 eV moved by a mean of 7% (37% at worst). Higher ones are usually too high: 11 moved by a mean of 12% (39% at worst), mostly downwards. The RPA, at r²SCAN's structures, differed from 113 full shells' barriers by a mean of 4%, and VASP's r²SCAN from 14 barriers by 1%. In cells four times as large, 9 barriers at charge +1 moved by a mean of 1.4%, and 3 other saddles weren't found again. Real films have rarer and deeper traps, and other defects, than a few small cells do.", "film_alone": {"atoms_in_a_cell": {"Na": 24, "O": 60, "Si": 24}, "density_g_per_cm3": 2.49, "r²SCAN_permittivity_at_Γ_as_a_median_of_three_cells": {"static": 5.92, "optical": 2.27}, "gap_at_Γ_eV": {"r²SCAN": 4.28, "r²SCAN+rVV10": 4.16, "PBEsol": 3.69, "HSE06": 5.36, "DD-PBE0": 8.0}}, "definitions": "A cell's barrier is the highest top on the lowest chain of hops found that takes the guest from its lowest site to a site at least 10 Å away, and counts from the lowest site. The search, in r²SCAN, pulled the guest from the low sites in many directions, ran elastic bands between some of them, converged the saddles that mattered, and relaxed to both sides of each. The other methods were run only at the first site and r²SCAN's one or two highest tops, so they can miss their own highest. It's that atom's own barrier, with no field and no other defect. The charge is the whole cell's, and the barrier has no correction for its images. The film's strain energy is that of its atoms as they stand, with the guest taken away, over the untouched film. Its lasting change compares the last site with the first, each emptied and relaxed. Two of the film's atoms count as bonded up to 0.33 Å over their covalent radii's sum, unless both are Si, Ge, B or P and they share two or more N, O or C neighbours. A bond is listed as broken or made only if their distance also changes by over 0.5 Å, and a metal's contacts with metals, Si or Ge aren't listed.", "this_charge's_mean_energy_over_the_stablest_at_mid-gap_eV": {"r²SCAN": 0.0, "HSE06": 0.0}, "mean_barrier_eV": {"r²SCAN": 1.86, "r²SCAN+rVV10": 1.84, "PBEsol": 1.82, "HSE06": 1.9, "DD-PBE0": 1.93}, "methods_spread_percent_of_r²SCAN's": 6, "methods_agree_on_the_cells'_order": true, "rates": {"about": "log₁₀ of the rate a second of such a move, from each method's mean barrier, with an assumed prefactor of 10¹³ a second, no field, and the film and the charge unchanged. An error of 0.2 eV is 1.5 powers of ten at 400 °C.", "100 °C": {"r²SCAN": -12.1, "r²SCAN+rVV10": -11.9, "PBEsol": -11.6, "HSE06": -12.7, "DD-PBE0": -13.1, "r²SCAN's_slowest_and_fastest_cells": [-13.8, -10.3]}, "400 °C": {"r²SCAN": -0.9, "r²SCAN+rVV10": -0.8, "PBEsol": -0.6, "HSE06": -1.2, "DD-PBE0": -1.4, "r²SCAN's_slowest_and_fastest_cells": [-1.9, 0.1]}}, "by_cell": {"cell 1": {"search": "6 paths that a learned potential proposed, 266 pulls and 21 bands met 144 sites and 33 converged saddles, in 11,663 force calls, of which the last 3,655 gained little or nothing.", "barrier_eV": {"r²SCAN": 1.73, "r²SCAN+rVV10": 1.72, "PBEsol": 1.72, "HSE06": 1.76, "DD-PBE0": 1.85}, "r²SCAN": {"lowest_site": {"film's_bonds_changed": {"broken": {"Na–O": 10}, "made": {"Na–O": 9}}, "neighbours_Å": "O 2.03, O 2.05, O 2.10, O 2.17, O 2.44", "guest's_Bader_charge_e": 1.48, "cell's_moment_μB": 5.0, "guest's_Hirshfeld_moment_μB": 4.52, "highest_filled_level": {"over_the_film's_valence_edge_eV": 0.53, "share_on_the_guest": 0.66}, "film's_strain_energy_eV": 3.6, "atoms_within_3.6_Å_of_the_guest_xyz": "O 1.91 0.67 -0.20; O 0.17 -2.04 0.07; O -1.94 0.11 -0.79; O -1.25 0.44 1.72; O 0.01 2.34 -0.67; Si -2.49 0.49 0.68; Si 1.72 2.22 -0.52; Na -1.87 -2.28 -1.09; Na 0.92 0.63 2.95; Si 0.30 -2.98 1.34; Na 1.70 -2.47 -1.42; O 1.06 -2.25 2.60"}, "highest_top": {"distance_from_the_lowest_site_Å": 1.9, "film's_bonds_changed_since_then": {"broken": {"Na–O": 15}, "made": {"Na–O": 14}}, "neighbours_Å": "O 1.97, O 2.00, O 2.24, O 2.58, Na 2.77", "guest's_Bader_charge_e": 1.53, "cell's_moment_μB": 5.0, "guest's_Hirshfeld_moment_μB": 4.6, "highest_filled_level": {"over_the_film's_valence_edge_eV": -0.68, "share_on_the_guest": 0.6}, "film's_strain_energy_eV": 3.87, "atoms_within_3.6_Å_of_the_guest_xyz": "O -0.41 -1.32 1.41; O 1.14 1.38 0.89; O 0.52 0.64 -2.08; O -2.25 0.88 0.91; Na -0.27 0.77 2.64; O 2.34 -1.13 -1.42; Na -2.59 -1.45 0.56; Si 1.51 -0.63 -2.65; O -1.93 -1.34 -2.06; Si 1.03 2.99 0.92; O -0.16 -3.07 -1.19; Si -0.49 1.72 -2.83; O -1.14 2.70 -1.71; Na 3.18 0.40 1.36; O -0.63 3.34 0.91; Si -0.36 -2.33 2.63"}, "hops": [{"top_eV": 0.38, "neighbours_at_the_top_Å": "O 2.03, O 2.05, O 2.06, O 2.27, O 2.47, Na 2.96", "next_site_eV": 0.08, "neighbours_there_Å": "O 2.04, O 2.06, O 2.08, O 2.29, O 2.40", "guest_moves_Å": 0.2, "film's_largest_move_Å": 2.7, "lesser_sites_passed": 2}, {"top_eV": 1.73, "neighbours_at_the_top_Å": "O 1.97, O 2.00, O 2.24, O 2.58, Na 2.77", "next_site_eV": 0.26, "neighbours_there_Å": "O 1.98, O 2.00, O 2.05, O 2.10", "guest_moves_Å": 3.6, "film's_largest_move_Å": 4.4, "lesser_sites_passed": 3}, {"top_eV": 1.03, "neighbours_at_the_top_Å": "O 2.00, O 2.01, O 2.02, O 2.05", "next_site_eV": 0.3, "neighbours_there_Å": "O 1.97, O 2.02, O 2.02, O 2.05", "guest_moves_Å": 0.5, "film's_largest_move_Å": 4.7, "lesser_sites_passed": 1}, {"top_eV": 1.3, "neighbours_at_the_top_Å": "O 1.88, O 2.03, O 2.10, O 2.42", "next_site_eV": 0.57, "neighbours_there_Å": "O 1.90, O 2.01, O 2.17, O 2.29", "guest_moves_Å": 2.3, "film's_largest_move_Å": 2.1}, {"top_eV": 1.47, "neighbours_at_the_top_Å": "O 2.08, O 2.13, O 2.13, O 2.19, O 2.37", "next_site_eV": 0.53, "neighbours_there_Å": "O 2.02, O 2.04, O 2.12, O 2.25, O 2.49", "guest_moves_Å": 2.6, "film's_largest_move_Å": 4.5, "lesser_sites_passed": 4}, {"top_eV": 1.49, "top_is": "a site with next to no barrier beside it", "neighbours_at_the_top_Å": "O 1.98, O 2.12, O 2.32, O 2.38, O 2.44", "next_site_eV": 1.49, "neighbours_there_Å": "O 1.98, O 2.12, O 2.32, O 2.38, O 2.44", "guest_moves_Å": 3.0, "film's_largest_move_Å": 3.8, "lesser_sites_passed": 2}], "film's_bonds_changed_at_the_end": {"broken": {"Na–O": 17}, "made": {"Na–O": 17}}, "lasting_change_in_the_film_eV": 0.11}}, "cell 2": {"search": "7 paths that a learned potential proposed, 558 pulls (4 of them drawing together atoms of the film that had lost a bond) and 10 bands met 289 sites and 84 converged saddles, in 27,927 force calls, of which the last 4,379 gained little or nothing. It had gone on from a lower site that was found after it first ended.", "barrier_eV": {"r²SCAN": 1.99, "r²SCAN+rVV10": 1.97, "PBEsol": 1.92, "HSE06": 2.03, "DD-PBE0": 2.01}, "r²SCAN": {"lowest_site": {"film's_bonds_changed": {"broken": {"Na–O": 30, "Si–O": 1}, "made": {"Na–O": 30, "Si–O": 1}}, "neighbours_Å": "O 2.01, O 2.04, O 2.05, O 2.06", "guest's_Bader_charge_e": 1.49, "cell's_moment_μB": 5.0, "guest's_Hirshfeld_moment_μB": 4.52, "highest_filled_level": {"over_the_film's_valence_edge_eV": 0.32, "share_on_the_guest": 0.7}, "film's_strain_energy_eV": 3.75, "atoms_within_3.6_Å_of_the_guest_xyz": "O 0.58 1.76 0.78; O 1.30 -1.12 1.10; O -2.04 0.00 -0.15; O 0.41 -0.25 -2.00; Si 0.02 -1.75 -2.47; O -0.56 -2.72 -1.35; Si 1.71 2.60 0.02; Na -2.03 -2.33 0.34; Na -0.71 1.79 -2.66; Na -2.41 0.39 2.31; Si 1.38 -1.74 2.55; O 1.32 2.71 -1.60; Na 1.92 -2.80 -0.60; Na 3.40 0.00 0.71; Si -3.29 0.42 -1.04"}, "highest_top": {"distance_from_the_lowest_site_Å": 7.3, "film's_bonds_changed_since_then": {"broken": {"Na–O": 20}, "made": {"Na–O": 15}}, "neighbours_Å": "O 1.95, O 1.96, O 2.06, Na 3.00", "guest's_Bader_charge_e": 1.45, "cell's_moment_μB": 5.0, "guest's_Hirshfeld_moment_μB": 4.56, "highest_filled_level": {"over_the_film's_valence_edge_eV": -0.36, "share_on_the_guest": 0.63}, "lowest_empty_level": {"over_the_film's_valence_edge_eV": 2.81, "share_on_the_guest": 0.51}, "film's_strain_energy_eV": 4.43, "atoms_within_3.6_Å_of_the_guest_xyz": "O 0.53 -0.66 1.75; O -1.76 0.04 -0.86; O 1.02 1.40 -1.12; O -1.64 -2.08 1.28; Si -0.60 -1.61 2.45; Si 0.07 1.92 -2.30; Na -0.45 -2.13 -2.06; O 1.55 -1.33 -2.34; Na 1.65 2.46 1.13; Si -2.19 0.21 -2.39; O -0.82 0.81 -3.12; O -2.46 1.30 1.90; Na 3.38 0.69 -0.48; O -1.02 2.95 -1.58"}, "hops": [{"top_eV": 0.87, "neighbours_at_the_top_Å": "O 1.89, O 1.95, O 2.11, O 2.64, Na 3.49", "next_site_eV": 0.58, "neighbours_there_Å": "O 1.98, O 2.02, O 2.05, O 2.05", "guest_moves_Å": 1.7, "film's_largest_move_Å": 1.4, "lesser_sites_passed": 1}, {"top_eV": 1.5, "neighbours_at_the_top_Å": "O 1.91, O 2.00, O 2.01", "next_site_eV": 0.88, "neighbours_there_Å": "O 1.97, O 2.03, O 2.04", "guest_moves_Å": 2.2, "film's_largest_move_Å": 3.4, "lesser_sites_passed": 2}, {"top_eV": 1.66, "neighbours_at_the_top_Å": "O 1.86, O 2.02, O 2.19, O 2.29", "next_site_eV": 1.47, "neighbours_there_Å": "O 1.94, O 2.08, O 2.18, O 2.27", "guest_moves_Å": 2.6, "film's_largest_move_Å": 3.9, "lesser_sites_passed": 3}, {"top_eV": 1.99, "neighbours_at_the_top_Å": "O 1.95, O 1.96, O 2.06, Na 3.00", "next_site_eV": 1.42, "neighbours_there_Å": "O 2.03, O 2.05, O 2.14, O 2.15", "guest_moves_Å": 3.7, "film's_largest_move_Å": 3.2, "lesser_sites_passed": 7}, {"top_eV": 1.62, "neighbours_at_the_top_Å": "O 1.99, O 1.99, O 2.14", "next_site_eV": 0.9, "neighbours_there_Å": "O 1.93, O 1.97, O 2.07, Na 3.52", "guest_moves_Å": 1.1, "film's_largest_move_Å": 1.7, "lesser_sites_passed": 1}, {"top_eV": 1.47, "neighbours_at_the_top_Å": "O 1.99, O 2.00, O 2.01", "next_site_eV": 0.74, "neighbours_there_Å": "O 2.06, O 2.09, O 2.17, O 2.21, O 2.22", "guest_moves_Å": 2.7, "film's_largest_move_Å": 2.8, "lesser_sites_passed": 2}], "film's_bonds_changed_at_the_end": {"broken": {"Na–O": 5}, "made": {"Na–O": 6}}, "lasting_change_in_the_film_eV": 0.0}}}, "run_times": ["further relaxations at one charge, in r²SCAN at the searches' cutoff, in our DFT code, 2 runs (109 atoms): 123 to 141 s each on one H100.", "a stretch of the search for hops, in r²SCAN at the searches' cutoff, in our DFT code, 6 runs (109 atoms): 571 to 2,101 s each on one H100.", "searches for saddles and their ends with a learned potential, and not DFT, 6 runs (109 atoms): 318 to 728 s each on one shared H100.", "saddles from proposed paths, in r²SCAN at the searches' cutoff, in our DFT code, 3 runs (109 atoms): 124 to 229 s each on one H100.", "single points in r²SCAN, with the search for lower states, in our DFT code, 9 runs (108 to 109 atoms): 111 to 697 s each on 8 vCPUs (AMD EPYC 9755).", "single points in r²SCAN, then r²SCAN+rVV10, then PBEsol, with the search for lower states, in our DFT code, 4 runs (109 atoms): 247 to 323 s each on 8 vCPUs (AMD EPYC 9755).", "single points in HSE06, then DD-PBE0, with the search for lower states, in our DFT code, 4 runs (109 atoms): 31 to 39 s each on one H100.", "relaxations of the film with the guest taken out, in r²SCAN at the searches' cutoff, in our DFT code, 3 runs (108 atoms): 325 to 437 s each on 4 vCPUs (AMD EPYC 9755).", "bands that could complete a lower chain, in r²SCAN at the searches' cutoff, in our DFT code (109 atoms): 51 s on one H100."]}